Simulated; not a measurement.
{"material": "amorphous Ta₈₁Nb₁₉ oxide", "family": "optical oxide films and glasses", "design": {"base": "Ta", "second": "Nb", "second_percent": 19, "third": null, "third_percent": 0, "fourth": null, "fourth_percent": 0}, "nominal_atomic_percent": {"Nb": 5.43, "O": 71.43, "Ta": 23.14}, "method": "One cell of this glass, which learned potentials quenched from the melt and DFT then relaxed. One cell's values scatter about the glass's. Springs kept the hot anions from pairing. So fast a quench leaves more disorder than a real glass has, and the composition may really crystallise or unmix. VASP then calculated the cells in r²SCAN+rVV10 at one k-point, without spin. A cell counts as relaxed if no force is over 0.15 eV/Å. A learned potential proposes how the ions follow a strain or a field, and directions in which it slides are pinned. That can leave one cell's modulus a fifth too high. The moduli are Voigt's averages, an upper bound. Neighbours are counted within 1.32 times the cation's usual distance to its three nearest anions, and their means are over the cations. The mean bond length averages each kind of bond's median. The formation energy is from the elements' crystals and molecules, whose runs had their own cutoff and k-meshes, with no correction. The electrons' responses are plain r²SCAN's. The spectrum is of independent electrons on a finer mesh, with the empty bands raised by HSE06's shift. Tauc's line is fitted where α is 30,000 to 200,000 per cm, and no gap is given where it ends well below the cells' lowest transitions. The index is at 633 nm, from ε∞ in a finite field, with that spectrum's dispersion.", "check_against_measurements": {"summary": "Against measurements on dense films and bulk glasses of oxides and oxynitrides, this method's mean error, and its root-mean-square error in a change, were: density 1% low and 5% (45 cases); Young's modulus 18% low and 21% (29 cases); index 1% high and 3% (34 cases); dielectric constant κ 3% low and 37% (76 cases); Tauc gap 13% low and 23% (31 cases, and 1 with no value). Over amorphous materials of all sorts, they were 1% high and 2% for 50 bond lengths, and 1% high and 13% for 53 coordination numbers. No formation energy or thermal conductivity was compared.", "properties": {"density": {"bar": "met", "least_change_taken_as_resolved": "12%"}, "Young's modulus": {"bar": "missed, with an error in a change of 21% (23% among films), against a bar of 11% and 64% for predicting no change", "least_change_taken_as_resolved": "26%"}, "refractive index": {"bar": "missed, with an error in a change of 4.1% among films, against a bar of 3.5% and 19% for predicting no change", "least_change_taken_as_resolved": "7%"}, "dielectric constant κ": {"bar": "missed, with an error in a change of 37% (45% among films), against a bar of 15% and 90% for predicting no change", "least_change_taken_as_resolved": "57%"}, "Tauc gap": {"bar": "missed, with an error in a change of 23%, against a bar of 9% and 39% for predicting no change", "least_change_taken_as_resolved": "26%"}, "mean bond length": {"bar": "missed, with an error in a change of 2.7% among films, against a bar of 2% and 22% for predicting no change", "least_change_taken_as_resolved": "4%"}, "mean coordination number": {"bar": "missed, with an error in a change of 13% (15% among films), against a bar of 10% and 69% for predicting no change", "least_change_taken_as_resolved": "17%"}}}, "atoms_in_the_cell": {"Nb": 6, "O": 70, "Ta": 22}, "density_g_per_cm3": 6.891, "youngs_modulus_gpa": 80.4, "mean_coordination": 5.714, "mean_bond_length_angstrom": 1.954, "formation_energy_ev_per_atom": -2.985, "static_dielectric_constant": 21.079, "refractive_index": 2.148, "tauc_gap_ev": 4.483, "bulk_modulus_gpa": 65.581, "shear_modulus_gpa": 31.026, "electronic_dielectric_constant": 4.407, "hse06_gap_between_levels_at_gamma_ev": 4.566, "failures": [], "structure_from_the_learned_potential": {"cubic_cell_side_angstrom": 11.202, "positions_angstrom": {"Nb": [[7.21, 9.167, 2.825], [5.44, 7.069, 0.179], [9.086, 8.123, 10.552], [0.644, 6.54, 10.993], [5.98, 4.708, 8.176], [2.811, 4.278, 8.912]], "O": [[7.225, 8.541, 6.616], [0.536, 1.945, 0.378], [3.107, 1.398, 10.599], [2.212, 7.469, 2.777], [4.172, 0.415, 3.524], [6.109, 6.058, 6.999], [7.984, 1.717, 4.879], [2.194, 1.213, 2.325], [0.012, 6.816, 7.534], [6.029, 9.691, 4.141], [7.67, 6.709, 11.066], [1.41, 5.647, 9.405], [2.807, 2.899, 4.625], [3.259, 9.987, 0.978], [7.711, 7.619, 3.952], [8.59, 7.488, 8.539], [1.028, 0.478, 8.121], [6.695, 5.359, 4.717], [7.649, 0.005, 7.906], [10.613, 7.902, 0.442], [5.748, 0.587, 10.376], [0.801, 2.314, 6.246], [9.079, 3.751, 0.053], [2.302, 7.318, 5.795], [9.556, 9.876, 6.382], [9.704, 1.802, 2.073], [3.667, 3.859, 10.465], [10.928, 8.171, 4.394], [1.738, 5.239, 3.956], [4.587, 5.516, 3.183], [10.408, 4.095, 7.942], [7.261, 9.352, 9.711], [1.086, 9.805, 5.863], [6.825, 3.114, 7.289], [1.179, 5.504, 1.148], [0.941, 10.033, 3.221], [7.951, 4.878, 8.863], [8.929, 6.089, 6.287], [9.361, 1.714, 7.028], [6.108, 7.894, 1.716], [3.531, 6.075, 8.26], [4.023, 9.46, 6.605], [4.385, 3.668, 7.957], [2.964, 3.751, 2.035], [3.3, 10.645, 8.953], [8.512, 0.736, 11.074], [5.386, 2.954, 3.763], [3.242, 9.471, 4.099], [6.456, 10.584, 1.629], [4.96, 2.145, 1.41], [9.751, 9.45, 9.325], [8.885, 9.927, 3.514], [4.65, 8.485, 10.455], [3.923, 6.298, 0.794], [5.871, 0.566, 6.047], [6.355, 3.279, 10.211], [1.966, 7.833, 10.84], [1.784, 4.816, 6.808], [10.437, 0.759, 4.445], [1.528, 2.855, 8.907], [2.088, 8.603, 8.361], [10.723, 3.629, 4.452], [3.134, 0.485, 6.039], [1.251, 10.492, 10.647], [6.507, 4.878, 1.265], [10.496, 1.568, 9.571], [10.079, 6.17, 10.026], [5.751, 5.694, 9.88], [8.107, 3.655, 3.17], [8.332, 9.191, 0.782]], "Ta": [[4.627, 10.588, 5.267], [7.13, 10.674, 11.085], [9.449, 2.391, 3.849], [2.893, 5.638, 2.425], [4.823, 2.214, 10.837], [7.403, 6.885, 5.651], [1.346, 1.049, 10.067], [8.38, 9.456, 7.883], [3.659, 2.328, 3.037], [7.502, 4.784, 10.792], [1.341, 3.899, 5.239], [1.961, 6.867, 7.588], [10.377, 10.088, 4.675], [7.434, 1.49, 6.666], [6.337, 4.424, 3.181], [10.947, 2.287, 7.758], [9.689, 5.892, 8.1], [9.851, 2.044, 0.206], [1.594, 8.296, 4.331], [2.321, 10.476, 7.194], [2.894, 9.401, 10.316], [2.646, 10.635, 2.608]]}}, "structure_relaxed_by_dft": {"cubic_cell_side_angstrom": 11.089, "positions_angstrom": {"Nb": [[7.193, 9.1, 2.768], [5.394, 7.073, 0.082], [8.983, 8.08, 10.451], [0.589, 6.5, 10.96], [5.889, 4.657, 8.038], [2.758, 4.256, 8.87]], "O": [[7.156, 8.381, 6.51], [0.648, 2.016, 0.296], [3.077, 1.461, 10.704], [2.358, 7.484, 2.527], [4.154, 0.362, 3.414], [5.944, 5.953, 6.759], [7.929, 1.478, 4.765], [2.056, 1.14, 2.517], [0.019, 6.843, 7.526], [6.017, 9.608, 4.159], [7.546, 6.698, 10.962], [1.381, 5.59, 9.369], [2.758, 3.085, 4.608], [3.257, 9.912, 0.956], [7.54, 7.476, 3.815], [8.455, 7.418, 8.475], [0.884, 0.471, 7.903], [6.852, 5.094, 4.551], [7.52, 11.087, 7.768], [10.498, 7.879, 0.516], [5.645, 0.622, 10.36], [0.778, 2.447, 6.134], [9.057, 3.736, 0.081], [2.485, 7.296, 5.826], [9.495, 9.698, 6.336], [9.791, 1.556, 2.039], [3.636, 3.898, 10.418], [10.844, 7.86, 4.363], [1.692, 5.626, 4.016], [4.571, 5.333, 3.133], [10.352, 4.083, 7.942], [7.203, 9.271, 9.667], [1.049, 9.543, 5.797], [6.763, 3.155, 7.12], [1.088, 5.439, 1.219], [0.892, 9.741, 3.203], [7.891, 4.836, 8.735], [8.874, 6.021, 6.204], [9.227, 1.781, 6.927], [5.972, 7.934, 1.615], [3.525, 6.032, 8.242], [4.009, 9.484, 6.668], [4.314, 3.605, 7.895], [2.753, 3.691, 2.059], [3.001, 10.828, 8.933], [8.431, 0.786, 10.941], [5.26, 2.8, 3.96], [3.205, 9.281, 4.106], [6.444, 10.622, 1.724], [4.973, 2.403, 1.543], [9.687, 9.351, 9.223], [8.863, 9.734, 3.492], [4.563, 8.464, 10.226], [3.907, 6.198, 0.722], [5.671, 0.663, 5.997], [6.29, 3.283, 10.067], [1.941, 7.764, 10.766], [1.716, 4.881, 6.74], [10.436, 0.646, 4.465], [1.571, 2.772, 8.764], [2.106, 8.598, 8.335], [10.61, 3.604, 4.237], [2.948, 0.458, 5.792], [1.137, 10.38, 10.637], [6.504, 4.8, 1.249], [10.426, 1.486, 9.466], [9.926, 6.149, 9.985], [5.725, 5.678, 9.724], [7.989, 3.277, 2.975], [8.237, 9.139, 0.857]], "Ta": [[4.59, 10.46, 5.17], [7.064, 10.631, 11.034], [9.422, 2.2, 3.76], [2.918, 5.595, 2.321], [4.765, 2.271, 10.823], [7.307, 6.721, 5.516], [1.405, 0.975, 9.874], [8.276, 9.335, 7.772], [3.56, 2.294, 3.074], [7.469, 4.751, 10.677], [1.256, 4.027, 5.133], [1.967, 6.837, 7.548], [10.39, 9.846, 4.638], [7.31, 1.474, 6.535], [6.265, 4.127, 3.108], [10.835, 2.254, 7.662], [9.583, 5.843, 8.022], [9.86, 2.039, 0.205], [1.619, 7.9, 4.224], [2.246, 10.38, 7.046], [2.804, 9.342, 10.212], [2.591, 10.43, 2.622]]}}, "run_times": ["melt and quench on the learned potential PET-MAD-S 1.6 (with VASP's single points, to correct its pressure), 6 runs (98 atoms): 6,843 to 9,165 s each on 4 vCPUs (AMD EPYC).", "r²SCAN+rVV10 relaxation in VASP, 6 runs (98 atoms): 529 to 1,696 s each on 16 vCPUs (AMD EPYC, Intel Xeon).", "r²SCAN response to a field in VASP, 4 runs (98 atoms): 1,409 to 3,408 s each on 16 vCPUs (AMD EPYC, Intel Xeon).", "r²SCAN+rVV10 force constants in VASP, 4 runs (98 atoms): 798 to 2,460 s each on 16 vCPUs (AMD EPYC, Intel Xeon).", "r²SCAN+rVV10 elastic constants in VASP, 6 runs (98 atoms): 886 to 1,674 s each on 16 vCPUs (AMD EPYC, Intel Xeon).", "HSE06 levels in VASP, 4 runs (98 atoms): 266 to 953 s each on 16 vCPUs (AMD EPYC, Intel Xeon).", "r²SCAN optical spectrum in VASP, 4 runs (98 atoms): 605 to 1,630 s each on 16 vCPUs (AMD EPYC, Intel Xeon).", "r²SCAN response to a field in VASP (again, by damped steps, as the Born charges had missed their sum rule) (98 atoms): 4,775 s on 16 vCPUs (AMD EPYC)."]}